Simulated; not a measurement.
{"formula": "CdNpF6", "space_group": "R-3", "property": "magnetic ground state among collinear orders", "method": {"name": "r²SCAN", "program": "dft", "known_error": "On compounds of Ce, Yb and the actinides in our tests, it told rightly whether a magnet has a net moment or is an antiferromagnet in 29 of 41, and gave moments to 30 of 43 that have no magnetic order."}, "notes": ["The moments are spins alone, and a site's is that within a sphere whose radius is about 0.4 of its atom's shortest bond.", "The values with spin–orbit coupling rest on a further run, with no atom moved and the spins started along c. All the others leave it out. A small change in an actinide's spin doesn't show that the coupling matters little.", "A partly filled 5f shell has several states in r²SCAN, and a calculation can end in one that is up to 0.1 eV per atom above the lowest, with another gap and another ranking of the magnetic orders.", "The moments on neptunium are the spins alone, without the orbital moment, which opposes the spin and is usually as large or larger. The real moments on neptunium, and their order, may be quite different, or they may vanish.", "r²SCAN puts the filled 5f levels of neptunium too high and the empty ones too low, so the real gap may be much wider than r²SCAN's, as it was by 1.5 to 2 eV in our tests of three dioxides.", "With spin–orbit coupling a gap in r²SCAN is usually too narrow, so it needn't be nearer the real one than the gap without."], "caution": "Some of these results are doubtful; see the notes after them.", "structure": {"cell": {"a": 5.588, "c": 15.727}, "sites": [["Cd", "3a", 0, 0, 0], ["Np", "3b", 0, 0, 0.5], ["F", "18f", 0.0013, 0.3731, 0.2479]], "relaxed_in": "r²SCAN", "starting_structure": "a calculated one from the Alexandria database"}, "values": {"magnetic_order": "ferromagnetic", "kind_of_order_is_decided_in_this_method": false, "net_moment_μB_per_formula_unit": 3.0, "magnetisation_T": 0.25, "site_moments_μB": {"Np": 2.58}, "with_spin_orbit": {"sizes_of_spin_moments_μB": {"Np": 2.45}, "net_spin_moment_μB_per_formula_unit": 2.87}, "without_it_on_the_same_k_points": {"sizes_of_spin_moments_μB": {"Np": 2.58}, "net_spin_moment_μB_per_formula_unit": 3.0}, "list_of_orders_from_another_structure_or_filling": [{"order": "parallel spins", "energy_meV_per_magnetic_atom": 0}, {"order": "spins opposed in none of the Np–Np pairs at 5.59 Å and all at 6.16 Å", "energy_meV_per_magnetic_atom": 0.0}, {"order": "spins opposed in 2/3 of the Np–Np pairs at 5.59 Å and 1/3 at 6.16 Å", "energy_meV_per_magnetic_atom": 0.0}, {"order": "spins opposed in 2/3 of the Np–Np pairs at 5.59 Å and 2/3 at 6.16 Å", "energy_meV_per_magnetic_atom": 0.1}]}, "ground_state": {"method": "r²SCAN", "program": "dft", "energy_above_hull_meV_per_atom": 54}, "notes_on_the_results": {"notes": ["By their coarse meshes of k-points, the list's energies can be several meV off.", "The runs in the list of orders had another structure, spin state or filling of the orbitals than the ground state, so their energies don't measure the coupling of its spins.", "The lowest orders that were compared lie within 1 meV per magnetic atom of each other, so in this method the crystal would order only below about 10 K, if at all, unless other pairs of spins couple more strongly.", "The magnetic order is undecided, since the lowest states are too close to rank with confidence. One of them has opposed spins and no net moment, and the values are for another.", "This is the lowest state found from 11 collinear starts. The list's distances and energies, per Np, are from rougher runs with fewer k-points, on one structure close to the final one. With the two compared states relaxed and with the full k-points, the best other state lies 0.1 meV per Np higher.", "Parallel spins gain 669 meV per Np on leaving the crystal's symmetry, under which the electrons share a degenerate level's orbitals equally. That comes from filling some of those orbitals rather than others, together with the distortion, and mostly from the filling if the atoms hardly move.", "Spin–orbit coupling, which the search of orders leaves out, splits an f shell's levels by itself, so the real crystal may gain nothing by distorting."]}}